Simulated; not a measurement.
{"formula": "CaBi2Ta2O9", "space_group": "Cmc2_1", "property": "point defect", "of": {"defect": "Ca on Bi's site"}, "method": {"name": "HSE06 supercell at one k-point, with the atoms held where r²SCAN left them after a search in PBEsol, and corrected for its size", "program": "VASP 6.6.1, with our DFT code for the band gap and the permittivities, and pydefect 0.10.1 for the correction", "known_error": "This sort of defect wasn't checked systematically, but donors' levels deeper than 0.1 eV were 0.3 eV from measured ones on average, and anion vacancies' 0.5 eV."}, "notes": ["Charges from +3 to −1 were calculated, in a supercell of 112 atoms whose images lie 11.0 Å apart. There, at one mean-value k-point, away from Γ, VASP relaxed 15 defect structures with PBEsol, and then, with r²SCAN, the best at each charge that the defect held. A relaxation stops, often at its first step in the second functional, once it is predicted to gain under 4 meV more in the first or 8 meV in the second, and that gain is counted. One that runs out of steps may have up to 50 meV left. The size correction (after Kumagai and Oba) uses a static permittivity of 55 to 68 by axis.", "Only the nearest neighbours are listed, so longer bonds may be left out.", "In such a compound of Bi and Ta, HSE06's gap may be too wide as well as too narrow, and the levels' depths err with it.", "The remaining notes are on the crystal's structure and ground state.", "With spin–orbit coupling a gap in r²SCAN is usually too narrow, so it needn't be nearer the real one than the gap without."], "caution": "Some of these results are doubtful; see the notes after them.", "structure": {"cell": {"a": 25.101, "b": 5.435, "c": 5.491}, "sites": [["Ca", "4a", 0, 0.2447, 0], ["Bi", "8b", 0.1989, 0.2213, 0.0418], ["Ta", "8b", 0.0815, 0.2525, 0.4659], ["O", "4a", 0, 0.3274, 0.4297], ["O", "8b", 0.0615, 0.0371, 0.7342], ["O", "8b", 0.0858, 0.4483, 0.1515], ["O", "8b", 0.1543, 0.1722, 0.4522], ["O", "8b", 0.251, 0.484, 0.2635]], "relaxed_in": "r²SCAN", "starting_structure": "a measured one from the Crystallography Open Database"}, "values": {"host_band_gap_eV": 4.25, "stable_charges": null, "transition_levels": [{"charges": "+2/-1", "above_valence_band_eV": null, "below_conduction_band_eV": null}]}, "ground_state": {"method": "r²SCAN", "program": "our DFT code", "energy_above_hull_meV_per_atom": 0, "magnetic_order": "none"}, "notes_on_the_results": {"notes": ["VASP then ran HSE06 on six of the defect's structures and on the perfect cell, with the atoms held. Those are the states that were stable in r²SCAN or might become so, and the hybrid hasn't tested any other charge. The valence-band top is the perfect cell's highest level, moved by r²SCAN's step from its k-point to the true top, and the gap of 4.3 eV is HSE06's by our DFT code. These values leave out spin–orbit coupling, which narrows the ground state's gap by 0.15 eV.", "The study in r²SCAN has these doubts. The closed shell at a charge of +1 came out unstable beside a stable open one, from whose structure it wasn't started. So a lower form or spin of it may have been missed, and its energy and levels aren't settled. The hybrid ran only on its structures, so a level beside a charge of +1 isn't settled here either.", "As the Fermi level rises through the gap, the defect's charge seems to go from +2 to −1. (+2/−1) isn't settled, and came out 1.02 eV above the valence-band top and 3.24 eV below the conduction-band bottom. It takes more than one electron at once (negative U), and there the charge +1 lies 0.43 eV higher and 0 lies 0.54 eV higher.", "Counting from the valence-band top, the study from r²SCAN's energies, in the same gap, has (+3/+2) at 0.27 eV; (+2/−1) at 0.96 eV. Not all of that study's levels are settled.", "At a charge of −1, it has 6 O at 2.33 to 2.52 Å, where Bi had 6 O at 2.17 to 2.57 Å. At a charge of +2, with one unpaired electron and 92% of the atoms' spin on two O, it has 8 O at 2.36 to 2.83 Å, where Bi had 6 O at 2.17 to 2.57 Å, and lies 0.6 Å off the site, and 2 O atoms have moved 0.6 to 0.8 Å off their sites, and two O have formed a bond of 1.35 Å.", "At a charge of +3, HSE06 leaves a force of 2.0 eV/Å, net of any in the perfect cell, on an atom of a localised state that misses being stable by 0.19 eV, so that state might gain up to some tenths of an eV by relaxing.", "The remaining notes are on the crystal's structure and ground state.", "Learned potentials relaxed some other structures of this formula and put them higher, and DFT didn't calculate them, so one may still be lower.", "Without spin–orbit coupling, a wide gap in r²SCAN of an oxide of Bi is typically within about 10% of the measured edge of absorption."]}, "run_times": {"this_property": ["Our DFT code, r²SCAN single point (28 atoms, 36 k-points): 22 s on 4 vCPUs (AMD EPYC).", "Our DFT code, HSE06 single point with band energies (28 atoms, 20 k-points, bands at 2 k-points): 2.3 min on 16 vCPUs (AMD EPYC).", "Our DFT code, r²SCAN single point with band energies (28 atoms, 72 k-points, bands at 4 k-points): 21 s on 16 vCPUs (AMD EPYC).", "Our DFT code, r²SCAN DFPT Γ-point phonons, permittivity and Born charges with their ground state (28 atoms, 36 k-points, further k-points of its own for the field's response): 5.5 min on 4 vCPUs (Intel Xeon 6975P-C).", "Our DFT code, r²SCAN DFPT Γ-point phonons with their ground state (28 atoms, 100 k-points): 2.7 min on 16 vCPUs (AMD EPYC).", "pydefect, finite-size charge corrections, 29 runs: 2 to 6 s each on 4 vCPUs, summing to 88 s.", "Its runs, timed or not, include those on the perfect crystal, and the semilocal search for the defect's structures."]}}